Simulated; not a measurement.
{"formula": "GaTe", "space_group": "P-6m2", "property": "band gap under pressure", "method": {"name": "r²SCAN+rVV10, from cells of slightly less and more volume with the shape and atoms relaxed, at 0 K", "program": "dft", "known_error": "In our tests of r²SCAN on nine mostly stiff crystals without moments, the gap's dE/d ln V was on average 1.0 eV from the measured one and its dE/dP 7 meV per GPa, though a soft crystal's error per GPa can be many times that."}, "notes": ["Its molecules, chains or layers are only weakly bound to one another, so the modulus, and any slope per GPa, is rough.", "The slopes leave out spin–orbit coupling, which can change them.", "The remaining notes are on the crystal's structure and ground state.", "Without spin–orbit coupling, a narrow gap in r²SCAN+rVV10 of a compound of Sb, Te, Hg or Tl can be too wide as well as too narrow."], "values": {"gap_slope_with_pressure_meV_per_GPa": -207, "gap_slope_with_log_volume_eV": 4.64, "least_direct_gap_slope_with_log_volume_eV": 1.32, "hydrostatic_bulk_modulus_GPa": 22.4}, "measured": ["Measured on GaTe (C2/m): bulk modulus 30 GPa (lattice constants under pressure)."], "structure": {"cell": {"a": 4.071, "c": 16.916}, "sites": [["Ga", "2g", 0, 0, 0.0717], ["Ga", "2h", "1/3", "2/3", 0.4283], ["Te", "2g", 0, 0, 0.354], ["Te", "2i", "2/3", "1/3", 0.1461]], "relaxed_in": "r²SCAN+rVV10", "starting_structure": "a calculated one from the Alexandria database"}, "ground_state": {"method": "r²SCAN+rVV10", "program": "dft", "energy_above_hull_meV_per_atom": 0, "band_gap_eV": 0.69, "band_gap_with_spin_orbit_eV": 0.6, "magnetic_order": "none"}, "notes_on_the_results": {"notes": ["With 2% less and more volume (steps of 0.02 in ln V), and the shape and atoms relaxed, the pressure changes by +0.50 and −0.40 GPa, which is a bulk modulus of 22.4 GPa. Each 1% of volume changes a by 0.15% and c by 0.69%.", "The r²SCAN+rVV10 gap changes by −94 meV when squeezed and by +91 meV when stretched, so dE/d ln V is 4.64 eV and dE/dP is −207.1 meV per GPa.", "The least direct gap changes by −27 meV when squeezed and by +25 meV when stretched, so its dE/d ln V is 1.32 eV and its dE/dP is −58.7 meV per GPa."]}, "run_times": {"this_property": ["r²SCAN+rVV10 relaxation in a fixed cell, 7 runs (8 atoms, 243 k-points): from 7 s (1 step) to 12 s (4 steps) on 16 vCPUs (AMD EPYC), summing to 67 s.", "r²SCAN+rVV10 single point with band energies, 3 runs (8 atoms, 128 k-points, bands at 28 k-points): 18 to 19 s each on 4 vCPUs (AMD EPYC), summing to 55 s.", "Together these used 22 vCPU-minutes."]}}